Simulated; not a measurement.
{"formula": "Ba2ZnIn3", "space_group": "Cm", "property": "optical response and colour of a metal", "method": {"name": "r²SCAN", "program": "dft", "known_error": "In our tests on 21 metals, its reflectance near 633 nm missed the measured one by 4 percentage points in the median, but by 19 to 28 in copper, TiN and AuAl₂, and in an earlier test by 38 in VN."}, "notes": ["The spectrum is that of independent particles, without local fields or spin–orbit coupling. The free electrons' damping isn't calculated, but taken as 0.1 eV. The transitions between bands are smeared by 0.1 eV, and their lifetimes, which would smooth peaks and dips, are left out.", "A reflectance is a flat surface's at normal incidence, and the colour is that of its mirror reflection in daylight. They and ε are means over polarisations. The film is free-standing and has that mean ε, and the sunlight is AM1.5G. The sphere is far smaller than the wavelength, and a value for a range is a mean over photon energy.", "The lowest plasmon is taken as the first energy at which ε₁ rises through zero with an ε₂ under 2, or under 5 if that zero is sharp. The strongest peak of energy loss can lie far higher. Over 8 eV ε₁ often grazes zero, so the plasmon can be many eV wide, and another zero could have counted. Its energy hasn't been tested against measurement."], "structure": {"cell": {"a": 12.029, "b": 5.131, "c": 8.532, "beta": 135.03}, "sites": [["Ba", "2a", 0, 0, 0], ["Ba", "2a", 0.1038, 0, 0.6036], ["Zn", "2a", 0.3846, 0, 0.5588], ["In", "2a", 0.3907, 0, 0.2138], ["In", "2a", 0.7012, 0, 0.01], ["In", "2a", 0.7219, 0, 0.4019]], "relaxed_in": "r²SCAN", "starting_structure": "a calculated one from the Alexandria database"}, "values": {"unscreened_plasma_energy_of_free_electrons_eV": 2.93, "least_unscreened_plasma_energy_over_polarisations_eV": 2.69, "polarisation_of_plasmon_and_onset": "in the direction in which the crystal conducts best", "lowest_plasmon_eV": 10.25, "interband_onset_eV": null, "reflectance_percent": {"450 nm": 58, "550 nm": 56, "633 nm": 55, "650 nm": 55}, "permittivity_at_633_nm": {"ε1": 2.6, "ε2": 24}, "interband_ε2": {"0.5 eV": 19, "0.75 eV": 17, "1 eV": 20, "1.25 eV": 24, "1.5 eV": 26, "2 eV": 23, "3 eV": 15, "5 eV": 4.0}, "colour_CIELAB": {"L*": 79, "a*": 0, "b*": -2, "C*": 2}, "sunlight_absorbed_by_an_opaque_piece_percent": 45, "daylight_through_a_10_nm_film_percent": 19, "width_of_hyperbolic_range_eV": 0.0, "absorption_of_a_small_sphere_in_water_um2_per_um3": {"400 to 700 nm": 13, "700 to 1350 nm": 4.1}, "mean_interband_ε2_from_800_to_2500_nm": 21}, "ground_state": {"method": "r²SCAN", "program": "dft", "energy_above_hull_meV_per_atom": 16, "magnetic_order": "none"}, "notes_on_the_results": {"notes": ["The free electrons' plasma energy is 2.93 eV (3.3 along b, 2.8 at 13° from a and 2.7 at 32° from c). The plasmon is given for light polarised in the direction in which the crystal conducts best. That polarisation's ε₁ first rises through zero at 0.62 eV, but with an ε₂ of 25 that is too damped to count as a plasmon. The lowest zero that is sharp, or has little loss, is the plasmon at 10.25 eV.", "Up to 8 eV, the mean ε₂ of the transitions between bands has a local peak of 28 at 1.6 eV. For light polarised in the direction in which the crystal conducts best, the ε₂ of the transitions between bands is already over 1 at 0.3 eV, the lowest energy that is looked at, so no onset is given. A clear window, in which it stays under 1 just above the plasmon, is looked for only where the plasmon lies under 5 eV.", "At 633 nm, depending on the polarisation, the reflectance runs from 53 to 56%, a contrast of 3 points.", "The absorption of a small sphere of it in water has no strong, clear peak between 0.5 and 5 eV, but rises to 131 μm² per μm³ by 5 eV. The sphere's plasmon needs ε₁ near −3.5 and a small ε₂.", "From 1.96 eV to 2.48 eV, ε₁ is negative for one polarisation and positive for another, and that is the widest of several such stretches. But to count as hyperbolic it has to be larger in size than ε₂ in both, and no such range is 0.05 eV wide. Within that stretch it comes nearest at 2.04 eV, where ε is −1.3 + 21i along b and 4.7 + 24i at 13° from a."]}, "run_times": {"this_property": ["r²SCAN single point with independent-particle optics (6 atoms, 320 k-points, 61 empty bands): 76 min on 4 vCPUs (AMD EPYC)."]}}